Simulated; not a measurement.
{"material": "amorphous Sn₅₁Ge₂₉W₂₀ oxide", "nominal_atomic_percent": {"Ge": 9.06, "O": 68.75, "Sn": 15.94, "W": 6.25}, "how_its_cells_were_made": "The learned potential PET-MAD-S 1.6 cooled 6 melts of about 100 atoms (starting temperature 3500 to 4000 K) at 77 to 88 K/ps, with its pressure corrected to DFT's, to 45% of their starting temperature, and then to 300 K in a few ps. VASP, in r²SCAN+rVV10 without spin, then relaxed each glass's atoms and volume at 0 K. Springs kept the hot anions from pairing. So fast a quench leaves more disorder than a real glass has, and the composition may really crystallise or unmix.", "cell": "Number 5 of 6. One cell's values scatter about the glass's.", "atoms_in_the_cell": {"Ge": 9, "O": 68, "Sn": 16, "W": 6}, "structure": {"method": "A learned potential's quench, last relaxed in r²SCAN+rVV10 by our DFT code.", "cubic_cell_side_angstrom": 11.191, "positions_angstrom": {"Ge": [[5.98, 0.46, 0.35], [9.43, 4.96, 5.25], [3.88, 9.43, 0.19], [4.65, 5.86, 7.16], [1.73, 9.82, 9.16], [5.37, 7.36, 3.47], [7.27, 8.96, 9.57], [3.47, 10.45, 6.67], [8.87, 2.23, 2.9]], "O": [[6.49, 1.69, 10.42], [3.4, 9.68, 1.84], [0.83, 11.17, 8.58], [8.41, 2.96, 9.07], [1.2, 6.25, 4.83], [2.36, 10.22, 10.78], [6.76, 7.4, 10.6], [8.01, 4.01, 4.98], [1.87, 2.4, 4.18], [8.34, 9.25, 11.03], [7.75, 9.92, 6.18], [10.74, 3.73, 5.06], [7.42, 10.73, 9.04], [10.27, 3.9, 11.08], [2.91, 4.88, 3.54], [1.89, 3.55, 6.73], [5.9, 7.94, 1.88], [0.57, 5.26, 9.06], [7.4, 11.19, 1.24], [9.66, 0.97, 1.92], [9.58, 6.43, 4.37], [10.73, 6.46, 0.09], [10.81, 2.59, 7.89], [3.12, 1.0, 6.61], [5.17, 10.3, 6.27], [2.36, 2.63, 9.19], [2.92, 5.56, 10.2], [0.97, 8.35, 3.34], [0.59, 0.96, 5.92], [4.93, 7.23, 6.15], [3.73, 7.73, 3.8], [5.38, 4.78, 0.53], [3.0, 3.39, 1.11], [2.28, 10.1, 5.41], [8.65, 6.08, 1.56], [9.2, 0.61, 10.42], [7.19, 2.45, 2.59], [4.85, 3.26, 3.21], [10.89, 10.09, 0.78], [5.97, 2.07, 5.11], [7.78, 6.98, 6.71], [3.57, 6.14, 1.55], [3.84, 7.94, 10.51], [3.19, 9.62, 8.16], [9.66, 3.73, 2.49], [9.13, 1.41, 4.43], [5.0, 4.42, 6.26], [0.53, 5.4, 2.23], [4.81, 1.03, 1.45], [5.38, 10.18, 10.79], [1.21, 11.16, 3.07], [8.5, 1.19, 7.05], [8.71, 9.15, 2.28], [5.42, 5.6, 8.71], [9.59, 5.08, 7.02], [5.78, 5.64, 3.43], [0.89, 8.31, 9.29], [9.06, 5.89, 9.24], [1.65, 7.73, 1.03], [6.82, 11.07, 4.04], [8.77, 8.48, 8.66], [10.7, 7.52, 6.89], [2.93, 5.95, 7.41], [5.99, 8.58, 8.45], [3.81, 0.57, 3.97], [6.15, 1.53, 7.8], [10.01, 9.42, 4.79], [6.66, 8.21, 4.45]], "Sn": [[6.32, 8.52, 6.51], [6.77, 0.53, 6.06], [2.33, 4.47, 8.55], [10.06, 4.13, 9.04], [6.06, 4.09, 4.67], [4.94, 6.31, 10.48], [7.72, 7.78, 1.16], [11.01, 7.75, 4.89], [10.08, 1.97, 6.06], [2.19, 6.74, 2.93], [1.52, 1.64, 7.71], [1.6, 4.26, 4.92], [8.18, 9.58, 4.15], [1.38, 9.6, 1.75], [1.34, 6.8, 10.47], [5.61, 1.31, 3.23]], "W": [[7.53, 1.37, 8.92], [9.21, 6.97, 7.78], [4.13, 4.4, 1.87], [2.11, 0.62, 4.47], [9.22, 10.86, 0.7], [10.22, 5.12, 1.26]]}}, "density": {"method": "The volume that VASP's r²SCAN+rVV10 gave after the learned potential's quench.", "known_error": "It was 4% from the measured density (root mean square) in 45 oxide glasses and dense films.", "g_per_cm3": 5.62}, "thermal_conductivity": {"method": "Calculated by the harmonic theory of Allen and Feldman, in r²SCAN+rVV10 without spin, by our plane-wave PAW DFT code. That relaxed the cell's atoms again at its volume, to 0.003 eV/Å, and found its force constants by perturbation theory, at 500 eV and Γ. They were interpolated to 4×4×4 wavevectors, with the long-ranged forces of the Born charges. A mode's diffusivity sums its couplings to the others by the heat flux, and we gave that sum's delta function a Gaussian's standard deviation of 1.1 meV, which is four spacings of the lower half of the modes. The modes have Bose–Einstein statistics, and the structure is frozen at every temperature. Anharmonicity, the long free paths of sound waves, any electrons' heat and a film's interfaces are left out.", "known_error": "It usually reads low, and it failed its check on films. For about 55 bulk oxide glasses at room temperature, it gave a median 0.8 of the measured value, and 0.65 to 1.1 for eight in ten. About a quarter of those were measured as diffusivities, which we multiplied by our own heat capacities. For 19 oxide and nitride films the median was 0.8 too, but that range was 0.5 to 1.6, and it predicted the changes between one laboratory's films no better than assuming none. In–Zn and In–Ga–Zn oxides read 0.45 to 0.75, and no oxide of Hf or Zr could be checked. Other temperatures are nearly unchecked, and the cold values can be much lower still, as Si₃N₄'s was at 100 K.", "at_300_k_w_per_m_k": 0.556, "along_x_y_and_z_at_300_k_w_per_m_k": [0.506, 0.58, 0.582], "by_temperature_w_per_m_k": {"100 K": 0.323, "150 K": 0.417, "200 K": 0.479, "250 K": 0.523, "300 K": 0.556, "400 K": 0.599, "500 K": 0.624, "600 K": 0.64}}, "dielectric_response": {"method": "Perturbation theory in r²SCAN+rVV10 by our DFT code, on a shifted 2×2×2 mesh, with the ions' part from the harmonic modes at Γ. One soft mode can dominate that part in a cell.", "known_error": "These weren't themselves checked against measurements. In 356 oxide cells both constants were a median 2% above those of a method in VASP, whose static constant erred by about 25% against measured oxides. That one was 1.6 to 1.8 times too high for five of nine films with much La or Zr, and only 0.4 to 0.6 of the four highest measured constants, those of Nb₂O₅, SrTa₂O₆, LaLuO₃ and a bismuth borate.", "electronic_dielectric_constant": 3.64, "static_dielectric_constant": 11.2, "mean_born_charges_e": {"Ge": 3.59, "O": -1.95, "Sn": 4.16, "W": 5.64}}, "run_times": ["r²SCAN+rVV10 relaxation, perturbation theory with a field and Allen–Feldman sums in our DFT code (99 atoms): 603 s on 16 vCPUs (AMD EPYC)."]}